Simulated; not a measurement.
{"formula": "LiSrN", "space_group": "P4_2/mmc", "property": "infrared spectrum", "method": {"name": "r²SCAN, from the harmonic vibrations at Γ and the Born charges", "program": "dft", "known_error": "In our tests of r²SCAN on 200 measured infrared and Raman lines of 41 crystals, half of the frequencies were within 1.6% and nine in ten within 7%, soft ones worst, but no intensity was compared with a measurement."}, "notes": ["Only a few kinds of bond are examined in naming a mode's motion, so it may also stretch others.", "The lines are at their harmonic, transverse frequencies. Stability away from Γ wasn't calculated. Intensities are areas, averaged over directions and for a mole of the formula as it's written. A relative one has the largest as 100, and is null where symmetry forbids the line. Brackets give the direction of the field that is absorbed. Only the main shares of the kinetic energy are given."], "caution": "Some of these results are doubtful; see the notes after them.", "values": {"infrared_active_lines": 6, "strongest_line_cm-1": 259, "its_intensity_km_per_mol": 472, "total_intensity_km_per_mol": 2107, "highest_polar_longitudinal_frequency_cm-1": 647, "lines": [{"frequency_cm-1": 118, "symmetry": "Eg", "relative_intensity": null, "raman_active": true, "kinetic_energy": "Sr 100%"}, {"frequency_cm-1": 191, "symmetry": "Eu (⊥ c)", "relative_intensity": 7, "raman_active": false, "kinetic_energy": "N 72%, Li 25%"}, {"frequency_cm-1": 209, "symmetry": "B1g", "relative_intensity": null, "raman_active": true, "kinetic_energy": "Sr 100%"}, {"frequency_cm-1": 256, "symmetry": "B2u", "relative_intensity": null, "raman_active": false, "kinetic_energy": "Li 70%, N 30%"}, {"frequency_cm-1": 259, "symmetry": "A2u (∥ c)", "relative_intensity": 100, "raman_active": false, "kinetic_energy": "N 71%, Sr 18%"}, {"frequency_cm-1": 278, "symmetry": "Eu (⊥ c)", "relative_intensity": 94, "raman_active": false, "kinetic_energy": "N 66%, Li 18%, Sr 16%"}, {"frequency_cm-1": 319, "symmetry": "A2u (∥ c)", "relative_intensity": 82, "raman_active": false, "kinetic_energy": "Li 83%, N 16%"}, {"frequency_cm-1": 378, "symmetry": "Eu (⊥ c)", "relative_intensity": 71, "raman_active": false, "kinetic_energy": "Li 76%, N 23%"}, {"frequency_cm-1": 463, "symmetry": "B2u", "relative_intensity": null, "raman_active": false, "kinetic_energy": "N 70%, Li 30%"}, {"frequency_cm-1": 609, "symmetry": "Eu (⊥ c)", "relative_intensity": 92, "raman_active": false, "kinetic_energy": "Li 74%, N 26%", "motion": "stretches Li–N"}]}, "structure": {"cell": {"a": 3.911, "c": 7.059}, "sites": [["Li", "2a", 0, 0, 0], ["Sr", "2f", 0.5, 0.5, 0.25], ["N", "2c", 0, 0.5, 0]], "relaxed_in": "r²SCAN", "starting_structure": "a calculated one from the Materials Project"}, "ground_state": {"method": "r²SCAN", "program": "dft", "energy_above_hull_meV_per_atom": 0, "magnetic_order": "none"}, "notes_on_the_results": {"notes": ["By symmetry, the optical modes are B1g + Eg, seen in Raman spectra alone; 2A2u + 4Eu, seen in infrared spectra alone; and 2B2u, seen in neither.", "The second strongest line, at 278 cm⁻¹, is 94% as strong as the strongest, so a small error could make them change places.", "The Born charges, as means over directions and each element's atoms, are 0.89 for Li, 1.90 for Sr and −2.79 for N.", "The remaining notes are on the crystal's structure and ground state.", "At its size, the gap in r²SCAN is typically 20 to 40% too narrow, by our tests, and can be under half the real one."]}, "run_times": {"this_property": ["r²SCAN DFPT Γ-point phonons, permittivity and Born charges with their ground state (6 atoms, 192 k-points, further k-points of its own for the field's response): 19 s on 16 vCPUs (AMD EPYC)."]}}